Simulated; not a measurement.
{"formula": "La2Ga2Te", "space_group": "R-3m", "property": "electric field gradients and quadrupole couplings", "method": {"name": "r²SCAN+rVV10", "program": "dft", "known_error": "In our tests on 74 crystals, 83 quadrupole couplings of various elements lay typically 10% from the measured ones, and within 25% four times in five, though small ones can be far off."}, "notes": ["The gradients are for atoms at rest. Vzz is the tensor's principal value of largest size. A coupling is the size of eQVzz/h, for the isotope's tabulated quadrupole moment Q (Stone, IAEA, INDC(NDS)-0833, 2021).", "Spin–orbit coupling is left out, which can move the gradients at and beside Te. In our tests it moved some heavy elements' by next to nothing, and Bi's in Bi₂Se₃ by over half."], "caution": "Some of these results are doubtful; see the notes after them.", "structure": {"cell": {"a": 4.347, "c": 25.372}, "sites": [["La", "6c", 0, 0, 0.4149], ["Ga", "6c", 0, 0, 0.1776], ["Te", "3a", 0, 0, 0]], "relaxed_in": "r²SCAN+rVV10", "starting_structure": "a guess, made by putting other elements into another crystal's structure, and relaxing or resizing it with learned potentials"}, "values": {"sites": {"La": {"Vzz_1e21_V_per_m2": 1.79, "asymmetry": 0.0, "isotope": "139La", "quadrupole_coupling_size_MHz": 8.91, "highest_NQR_line_MHz": 1.91}, "Ga": {"Vzz_1e21_V_per_m2": -1.87, "asymmetry": 0.0, "Vzz_axis": "along c", "isotope": "69Ga", "quadrupole_coupling_size_MHz": 7.73, "highest_NQR_line_MHz": 3.86}, "Te": {"Vzz_1e21_V_per_m2": 0.81, "asymmetry": 0.0}}}, "ground_state": {"method": "r²SCAN+rVV10", "program": "dft", "energy_above_hull_meV_per_atom": 0, "magnetic_order": "none"}, "notes_on_the_results": {"notes": ["By Löwdin's projections, Ga's p orbital along the axis of Vzz holds 0.88 electrons, and the two across it 0.75 each on average. These counts move charge from anions to cations, so they compare only between sites with like neighbours, and to about 0.03 electron. In our tests an imbalance of under 0.2 electron followed the gradient poorly.", "At La and Te, a coarser mesh of k-points may change the gradient by up to a quarter, or by 0.04 × 10²¹ V/m² where it is small."]}, "run_times": {"this_property": ["r²SCAN+rVV10 single point with electric field gradients (5 atoms, 3,200 k-points): 14 s on 16 vCPUs (AMD EPYC).", "r²SCAN+rVV10 single point with electric field gradients (5 atoms, 1,350 k-points): 23 s on 4 vCPUs (AMD EPYC).", "r²SCAN+rVV10 single point (5 atoms, 722 k-points): 19 s on 4 vCPUs (AMD EPYC).", "Together these used 6.5 vCPU-minutes."]}}